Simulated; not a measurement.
{"formula": "MgRh2Bi", "space_group": "P4/mmm", "property": "optical response and colour of a metal", "method": {"name": "r²SCAN", "program": "dft", "known_error": "In our tests on 21 metals, its reflectance near 633 nm missed the measured one by 4 percentage points in the median, but by 19 to 28 in copper, TiN and AuAl₂, and in an earlier test by 38 in VN."}, "notes": ["The spectrum is that of independent particles, without local fields or spin–orbit coupling. The free electrons' damping isn't calculated, but taken as 0.1 eV. The transitions between bands are smeared by 0.1 eV, and their lifetimes, which would smooth peaks and dips, are left out.", "A reflectance is a flat surface's at normal incidence, and the colour is that of its mirror reflection in daylight. They and ε are means over polarisations. The film is free-standing and has that mean ε, and the sunlight is AM1.5G. The sphere is far smaller than the wavelength, and a value for a range is a mean over photon energy. The dip is the lowest clear local minimum from 390 to 750 nm, and its place is only rough.", "The lowest plasmon is taken as the first energy at which ε₁ rises through zero with an ε₂ under 2, or under 5 if that zero is sharp. The strongest peak of energy loss can lie far higher. Over 8 eV ε₁ often grazes zero, so the plasmon can be many eV wide, and another zero could have counted. Its energy hasn't been tested against measurement."], "values": {"unscreened_plasma_energy_of_free_electrons_eV": 5.65, "least_unscreened_plasma_energy_over_polarisations_eV": 4.49, "polarisation_of_plasmon_and_onset": "along c", "lowest_plasmon_eV": 15.8, "interband_onset_eV": null, "reflectance_percent": {"450 nm": 57, "550 nm": 56, "633 nm": 52, "650 nm": 52}, "permittivity_at_633_nm": {"ε1": 3.0, "ε2": 20}, "dip_in_reflectance": {"wavelength_nm": 650, "reflectance_percent": 52}, "interband_ε2": {"0.5 eV": 28, "0.75 eV": 29, "1 eV": 19, "1.25 eV": 19, "1.5 eV": 17, "2 eV": 20, "3 eV": 10, "5 eV": 8.1}, "colour_CIELAB": {"L*": 79, "a*": -3, "b*": 0, "C*": 3}, "sunlight_absorbed_by_an_opaque_piece_percent": 41, "daylight_through_a_10_nm_film_percent": 21, "width_of_hyperbolic_range_eV": 0.0, "absorption_of_a_small_sphere_in_water_um2_per_um3": {"400 to 700 nm": 17, "700 to 1350 nm": 5.6}, "mean_interband_ε2_from_800_to_2500_nm": 22}, "structure": {"cell": {"a": 4.313, "c": 3.615}, "sites": [["Mg", "1a", 0, 0, 0], ["Rh", "2e", 0, 0.5, 0.5], ["Bi", "1c", 0.5, 0.5, 0]], "relaxed_in": "r²SCAN", "starting_structure": "a calculated one from the Alexandria database"}, "ground_state": {"method": "r²SCAN", "program": "dft", "energy_above_hull_meV_per_atom": 90, "magnetic_order": "none"}, "notes_on_the_results": {"notes": ["The free electrons' plasma energy is 5.65 eV (4.5 across c and 7.5 along c). The plasmon is given for light polarised along c, where the crystal conducts best. That polarisation's ε₁ first rises through zero at 4.25 eV, but with an ε₂ of 7.0 that is too damped to count as a plasmon. The lowest zero that is sharp, or has little loss, is the plasmon at 15.80 eV.", "Up to 8 eV, the mean ε₂ of the transitions between bands has local peaks of 31 at 0.6 eV and 22 at 2.2 eV. For light polarised along c, the ε₂ of the transitions between bands is already over 1 at 0.3 eV, the lowest energy that is looked at, so no onset is given. A clear window, in which it stays under 1 just above the plasmon, is looked for only where the plasmon lies under 5 eV.", "At 633 nm, by axis, ε is 5.6 + 22i across c and −2.3 + 16i along c.", "The absorption of a small sphere of it in water has no strong, clear peak between 0.5 and 5 eV, but rises to 59 μm² per μm³ by 5 eV. The sphere's plasmon needs ε₁ near −3.5 and a small ε₂.", "From 1.02 eV to 2.23 eV, ε₁ is negative for one polarisation and positive for another, and that is the widest of several such stretches. But to count as hyperbolic it has to be larger in size than ε₂ in both, and no such range is 0.05 eV wide. Within that stretch it comes nearest at 1.57 eV, where ε is 7.0 + 20i across c and −13 + 14i along c."]}, "run_times": {"this_property": ["r²SCAN single point with independent-particle optics (4 atoms, 800 k-points, 200-point k-mesh for the optics, 63 bands, k·p interpolation between the k-points): 43 s on 4 vCPUs (Intel Xeon)."]}}